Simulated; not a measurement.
{"formula": "Y2ScAuO", "space_group": "P4/mmm", "property": "electric field gradients and quadrupole couplings", "method": {"name": "r²SCAN", "program": "dft", "known_error": "These runs use the DFT code's usual PAW data, as the ground state did."}, "notes": ["The gradients are for atoms at rest. Vzz is the tensor's principal value of largest size. A coupling is the size of eQVzz/h, for the isotope's tabulated quadrupole moment Q (Stone, IAEA, INDC(NDS)-0833, 2021).", "Spin–orbit coupling is left out, which can move the gradients at and beside Au. In our tests it moved some heavy elements' by next to nothing, and Bi's in Bi₂Se₃ by over half.", "The gradients are those of the magnetic state, whose order, uneven filling of the orbitals or slight distortion can give a site a gradient or an asymmetry that the structure's symmetry forbids. Where it makes a site's atoms differ, the largest is given. An NQR line leaves out the hyperfine field of that order, which would split it."], "caution": "Some of these results are doubtful; see the notes after them.", "structure": {"cell": {"a": 4.719, "c": 4.343}, "sites": [["Y", "2e", 0, 0.5, 0.5], ["Sc", "1a", 0, 0, 0], ["Au", "1c", 0.5, 0.5, 0], ["O", "1b", 0, 0, 0.5]], "relaxed_in": "r²SCAN", "starting_structure": "a calculated one from the Alexandria database"}, "values": {"sites": {"Y": {"Vzz_1e21_V_per_m2": 1.15, "asymmetry": 0.76}, "Sc": {"Vzz_1e21_V_per_m2": -3.7, "asymmetry": 0.0, "isotope": "45Sc", "quadrupole_coupling_size_MHz": 19.7, "highest_NQR_line_MHz": 4.22}, "Au": {"Vzz_1e21_V_per_m2": 7.42, "asymmetry": 0.0, "Vzz_axis": "along c", "isotope": "197Au", "quadrupole_coupling_size_MHz": 98.1, "highest_NQR_line_MHz": 49.1}, "O": {"Vzz_1e21_V_per_m2": -0.08, "asymmetry": 0.0, "isotope": "17O", "quadrupole_coupling_size_MHz": 0.051, "highest_NQR_line_MHz": 0.015}}}, "ground_state": {"method": "r²SCAN", "program": "dft", "energy_above_hull_meV_per_atom": 107, "magnetic_order": "ferromagnetic", "kind_of_order_is_decided_in_this_method": false}, "notes_on_the_results": {"notes": ["By Löwdin's projections in the DFT code, Au's d orbitals hold 9.53 electrons, and dxy + dx²−y² − (dxz + dyz)/2 − dz² is −0.01, with z along the axis of Vzz. These counts move charge from anions to cations, so they compare only between sites with like neighbours, and to about 0.03 electron. A positive imbalance makes Vzz more positive, but uneven p orbitals, which aren't counted, often outweigh it.", "The gradient at Au is less sure than the known error says. Those of linear gold(I) were 11 to 38% too small, and those of square-planar gold(III) up to 1.9 mm/s off, most of all where the measured one is near zero.", "At Y, Sc and O, a coarser mesh of k-points may change the gradient by up to a quarter, or by 0.04 × 10²¹ V/m² where it is small.", "The remaining notes are on the crystal's structure and ground state.", "DFT often gives a metal weak moments that the real one lacks, so this one's may not be real."]}, "run_times": {"this_property": ["r²SCAN single point with electric field gradients (5 atoms, 4,056 k-points, spin-polarised): 5.0 min on 4 vCPUs (Intel Xeon).", "r²SCAN single point with electric field gradients on a coarser k-mesh as a check (5 atoms, 1,936 k-points, spin-polarised): 2.0 min on 4 vCPUs (Intel Xeon).", "r²SCAN single point (5 atoms, 896 k-points, spin-polarised): 52 s on 4 vCPUs (Intel Xeon).", "Together these used 31 vCPU-minutes."]}}